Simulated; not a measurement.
{"series": "Loss of OMe from Ti(OMe)3Z as a radical, in the gas", "what_changes": "the ligand Z, which stays", "about": "These values are gathered from the members' own records, and the series may have further members that aren't given here. A pair of members is compared in the methods that have both. The methods disagree on it if two put it in opposite orders, each by more than any stated margin, and it's otherwise too close to tell if one is within that margin. Signs are counted likewise. A percentage is null where the mean size is within the margin. Agreement between methods doesn't show that they're right.", "quantities": [{"quantity": "the reaction's enthalpy at 298 K, in kJ/mol", "methods_and_checks": ["Single points, in Gaussian bases, on PBE0-D3(BJ) structures, with shared vibrational and spin–orbit terms. CCSD(T) is in a triple-zeta basis, with MP2's correction to quadruple zeta. A member may never have been made. The check that follows covers only the members that are marked as within it. On 30 measured transition metals' bond enthalpies (nearly all to F, Cl or methyl, and none of them to Zr or Hf), ωB97M-V is off by a mean of 18 kJ/mol (4.8%), and passes the marks that were set beforehand."], "members": [{"member": "TiCp(OMe)3 (Z = Cp)", "note": "ωB97M-V's reaction energy is 34 kJ/mol below CCSD(T)'s 374 (both electronic), so the main value is unsure.", "ωB97M-V": 325.5, "PBE0-D3(BJ)": 326.1, "r²SCAN-D4": 351.9, "ωB97M(2)": 353.2, "CCSD(T)": 359.8}, {"member": "Ti(MeCp)(OMe)3 (Z = MeCp, methylcyclopentadienyl)", "note": "ωB97M-V's reaction energy is 34 kJ/mol below CCSD(T)'s 382 (both electronic), so the main value is unsure.", "ωB97M-V": 333.6, "PBE0-D3(BJ)": 331.2, "r²SCAN-D4": 358.0, "ωB97M(2)": 361.8, "CCSD(T)": 367.4}, {"member": "Ti(C5Me5)(OMe)3 (Z = C5Me5, pentamethylcyclopentadienyl)", "ωB97M-V": 340.0, "PBE0-D3(BJ)": 335.4, "r²SCAN-D4": 361.6, "ωB97M(2)": 367.5}, {"member": "TiH(OMe)3 (Z = H)", "note": "ωB97M-V's reaction energy is 31 kJ/mol below CCSD(T)'s 451 (both electronic), so the main value is unsure.", "ωB97M-V": 403.5, "PBE0-D3(BJ)": 403.9, "r²SCAN-D4": 425.9, "ωB97M(2)": 426.0, "CCSD(T)": 434.3}, {"member": "TiMe(OMe)3 (Z = Me)", "note": "ωB97M-V's reaction energy is 31 kJ/mol below CCSD(T)'s 450 (both electronic), so the main value is unsure.", "ωB97M-V": 403.1, "PBE0-D3(BJ)": 402.6, "r²SCAN-D4": 423.8, "ωB97M(2)": 424.9, "CCSD(T)": 433.6}, {"member": "TiEt(OMe)3 (Z = Et)", "note": "ωB97M-V's reaction energy is 31 kJ/mol below CCSD(T)'s 457 (both electronic), so the main value is unsure.", "ωB97M-V": 410.2, "PBE0-D3(BJ)": 408.9, "r²SCAN-D4": 429.3, "ωB97M(2)": 432.0, "CCSD(T)": 441.4}, {"member": "Ti(CF3)(OMe)3 (Z = CF3, trifluoromethyl)", "note": "ωB97M-V's reaction energy is 32 kJ/mol below CCSD(T)'s 432 (both electronic), so the main value is unsure. Its own record has more doubts.", "ωB97M-V": 382.4, "PBE0-D3(BJ)": 389.3, "r²SCAN-D4": 405.0, "ωB97M(2)": 407.5, "CCSD(T)": 414.8}, {"member": "Ti(SiH3)(OMe)3 (Z = SiH3, silyl)", "note": "ωB97M-V's reaction energy is 35 kJ/mol below CCSD(T)'s 457 (both electronic), so the main value is unsure.", "ωB97M-V": 406.5, "PBE0-D3(BJ)": 406.7, "r²SCAN-D4": 428.9, "ωB97M(2)": 433.4, "CCSD(T)": 441.9}, {"member": "TiF(OMe)3 (Z = F)", "note": "ωB97M-V's reaction energy is 27 kJ/mol below CCSD(T)'s 418 (both electronic), so the main value is unsure.", "ωB97M-V": 376.4, "PBE0-D3(BJ)": 376.7, "r²SCAN-D4": 399.9, "ωB97M(2)": 397.3, "CCSD(T)": 403.7}, {"member": "TiCl(OMe)3 (Z = Cl)", "note": "ωB97M-V's reaction energy is 31 kJ/mol below CCSD(T)'s 415 (both electronic), so the main value is unsure.", "ωB97M-V": 369.7, "PBE0-D3(BJ)": 371.7, "r²SCAN-D4": 395.9, "ωB97M(2)": 394.4, "CCSD(T)": 400.7}, {"member": "TiBr(OMe)3 (Z = Br)", "note": "ωB97M-V's reaction energy is 32 kJ/mol below CCSD(T)'s 416 (both electronic), so the main value is unsure.", "ωB97M-V": 369.0, "PBE0-D3(BJ)": 371.5, "r²SCAN-D4": 395.9, "ωB97M(2)": 394.9, "CCSD(T)": 401.3}, {"member": "TiI(OMe)3 (Z = I)", "note": "ωB97M-V's reaction energy is 34 kJ/mol below CCSD(T)'s 418 (both electronic), so the main value is unsure.", "ωB97M-V": 369.3, "PBE0-D3(BJ)": 372.3, "r²SCAN-D4": 396.7, "ωB97M(2)": 396.9, "CCSD(T)": 403.8}, {"member": "Ti(NH2)(OMe)3 (Z = NH2, amido)", "note": "ωB97M-V's reaction energy is 28 kJ/mol below CCSD(T)'s 416 (both electronic), so the main value is unsure.", "ωB97M-V": 374.1, "PBE0-D3(BJ)": 374.0, "r²SCAN-D4": 394.7, "ωB97M(2)": 394.5, "CCSD(T)": 401.8}, {"member": "Ti(NMe2)(OMe)3 (Z = NMe2, dimethylamido)", "note": "ωB97M-V's reaction energy is 29 kJ/mol below CCSD(T)'s 422 (both electronic), so the main value is unsure.", "ωB97M-V": 379.1, "PBE0-D3(BJ)": 378.3, "r²SCAN-D4": 397.2, "ωB97M(2)": 400.4, "CCSD(T)": 408.2}, {"member": "Ti(NEtMe)(OMe)3 (Z = NEtMe, ethylmethylamido)", "note": "ωB97M-V's reaction energy is 30 kJ/mol below CCSD(T)'s 422 (both electronic), so the main value is unsure.", "ωB97M-V": 378.5, "PBE0-D3(BJ)": 378.0, "r²SCAN-D4": 396.4, "ωB97M(2)": 400.0, "CCSD(T)": 408.1}, {"member": "Ti(NEt2)(OMe)3 (Z = NEt2, diethylamido)", "note": "ωB97M-V's reaction energy is 30 kJ/mol below CCSD(T)'s 425 (both electronic), so the main value is unsure.", "ωB97M-V": 381.3, "PBE0-D3(BJ)": 380.7, "r²SCAN-D4": 399.0, "ωB97M(2)": 402.9, "CCSD(T)": 411.1}, {"member": "Ti(OH)(OMe)3 (Z = OH, hydroxo)", "note": "ωB97M-V's reaction energy is 28 kJ/mol below CCSD(T)'s 413 (both electronic), so the main value is unsure.", "ωB97M-V": 371.3, "PBE0-D3(BJ)": 371.9, "r²SCAN-D4": 394.2, "ωB97M(2)": 391.8, "CCSD(T)": 398.8}, {"member": "Ti(OMe)4 (Z = OMe, methoxo)", "note": "ωB97M-V's reaction energy is 26 kJ/mol below CCSD(T)'s 411 (both electronic), so the main value is unsure.", "ωB97M-V": 370.1, "PBE0-D3(BJ)": 369.9, "r²SCAN-D4": 392.0, "ωB97M(2)": 390.0, "CCSD(T)": 396.4}, {"member": "Ti(OMe)3(OEt) (Z = OEt, ethoxo)", "note": "ωB97M-V's reaction energy is 27 kJ/mol below CCSD(T)'s 413 (both electronic), so the main value is unsure.", "ωB97M-V": 371.6, "PBE0-D3(BJ)": 371.4, "r²SCAN-D4": 393.1, "ωB97M(2)": 391.5, "CCSD(T)": 398.7}, {"member": "Ti(OMe)3(OiPr) (Z = OiPr, isopropoxo)", "note": "ωB97M-V's reaction energy is 27 kJ/mol below CCSD(T)'s 414 (both electronic), so the main value is unsure.", "ωB97M-V": 372.6, "PBE0-D3(BJ)": 372.3, "r²SCAN-D4": 393.8, "ωB97M(2)": 392.3, "CCSD(T)": 399.5}, {"member": "Ti(OMe)3(OtBu) (Z = OtBu, tert-butoxo)", "note": "ωB97M-V's reaction energy is 27 kJ/mol below CCSD(T)'s 414 (both electronic), so the main value is unsure.", "ωB97M-V": 373.3, "PBE0-D3(BJ)": 372.7, "r²SCAN-D4": 394.3, "ωB97M(2)": 392.9, "CCSD(T)": 400.1}], "agreement": {"margin": 4.0, "all methods": {"on_each_member's_sign": {"agree": 21, "disagree": 0}, "on_each_pair's_order": {"agree": 135, "disagree": 0, "too_close_to_tell": 75}}, "PBE0-D3(BJ) against ωB97M-V": {"on_each_member's_sign": {"agree": 21, "disagree": 0}, "on_each_pair's_order": {"agree": 157, "disagree": 0, "too_close_to_tell": 53}, "mean_difference": 0.21, "mean_absolute_difference_as_percent_of_the_mean_size": 0.4, "mean_absolute_difference_in_changes_between_members_as_percent_of_their_mean_size": 9.5}, "r²SCAN-D4 against ωB97M-V": {"on_each_member's_sign": {"agree": 21, "disagree": 0}, "on_each_pair's_order": {"agree": 135, "disagree": 0, "too_close_to_tell": 75}, "mean_difference": 22.2, "mean_absolute_difference_as_percent_of_the_mean_size": 5.9, "mean_absolute_difference_in_changes_between_members_as_percent_of_their_mean_size": 14.1}, "ωB97M(2) against ωB97M-V": {"on_each_member's_sign": {"agree": 21, "disagree": 0}, "on_each_pair's_order": {"agree": 154, "disagree": 0, "too_close_to_tell": 56}, "mean_difference": 23.1, "mean_absolute_difference_as_percent_of_the_mean_size": 6.2, "mean_absolute_difference_in_changes_between_members_as_percent_of_their_mean_size": 15.0}, "CCSD(T) against ωB97M-V": {"on_each_member's_sign": {"agree": 20, "disagree": 0}, "on_each_pair's_order": {"agree": 136, "disagree": 0, "too_close_to_tell": 54}, "mean_difference": 30.2, "mean_absolute_difference_as_percent_of_the_mean_size": 8.0, "mean_absolute_difference_in_changes_between_members_as_percent_of_their_mean_size": 15.4}}}, {"quantity": "the length of the bond that breaks, in Å", "methods_and_checks": ["Relaxed in PBE0-D3(BJ), in the DFT code. On 33 measured gas-phase bond lengths, PBE0-D3(BJ) is off by a mean of 0.009 Å (0.5%), and passes the marks that were set beforehand."], "members": [{"member": "TiCp(OMe)3 (Z = Cp)", "PBE0-D3(BJ)": 1.812}, {"member": "Ti(MeCp)(OMe)3 (Z = MeCp, methylcyclopentadienyl)", "PBE0-D3(BJ)": 1.834}, {"member": "Ti(C5Me5)(OMe)3 (Z = C5Me5, pentamethylcyclopentadienyl)", "PBE0-D3(BJ)": 1.844}, {"member": "TiH(OMe)3 (Z = H)", "PBE0-D3(BJ)": 1.771}, {"member": "TiMe(OMe)3 (Z = Me)", "PBE0-D3(BJ)": 1.779}, {"member": "TiEt(OMe)3 (Z = Et)", "PBE0-D3(BJ)": 1.782}, {"member": "Ti(CF3)(OMe)3 (Z = CF3, trifluoromethyl)", "PBE0-D3(BJ)": 1.765}, {"member": "Ti(SiH3)(OMe)3 (Z = SiH3, silyl)", "PBE0-D3(BJ)": 1.765}, {"member": "TiF(OMe)3 (Z = F)", "PBE0-D3(BJ)": 1.776}, {"member": "TiCl(OMe)3 (Z = Cl)", "PBE0-D3(BJ)": 1.768}, {"member": "TiBr(OMe)3 (Z = Br)", "PBE0-D3(BJ)": 1.767}, {"member": "TiI(OMe)3 (Z = I)", "PBE0-D3(BJ)": 1.764}, {"member": "Ti(NH2)(OMe)3 (Z = NH2, amido)", "PBE0-D3(BJ)": 1.791}, {"member": "Ti(NMe2)(OMe)3 (Z = NMe2, dimethylamido)", "PBE0-D3(BJ)": 1.799}, {"member": "Ti(NEtMe)(OMe)3 (Z = NEtMe, ethylmethylamido)", "PBE0-D3(BJ)": 1.802}, {"member": "Ti(NEt2)(OMe)3 (Z = NEt2, diethylamido)", "PBE0-D3(BJ)": 1.802}, {"member": "Ti(OH)(OMe)3 (Z = OH, hydroxo)", "PBE0-D3(BJ)": 1.785}, {"member": "Ti(OMe)4 (Z = OMe, methoxo)", "PBE0-D3(BJ)": 1.792}, {"member": "Ti(OMe)3(OEt) (Z = OEt, ethoxo)", "PBE0-D3(BJ)": 1.799}, {"member": "Ti(OMe)3(OiPr) (Z = OiPr, isopropoxo)", "PBE0-D3(BJ)": 1.795}, {"member": "Ti(OMe)3(OtBu) (Z = OtBu, tert-butoxo)", "PBE0-D3(BJ)": 1.795}]}]}